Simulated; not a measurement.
{"formula": "Hf2ON2", "space_group": "P1", "property": "band gap under pressure", "method": {"name": "r²SCAN, from cells of slightly less and more volume with the shape and atoms relaxed, at 0 K", "program": "dft", "known_error": "In our tests of r²SCAN on nine mostly stiff crystals without moments, the gap's dE/d ln V was on average 1.0 eV from the measured one and its dE/dP 7 meV per GPa, though a soft crystal's error per GPa can be many times that."}, "notes": ["The slopes leave out spin–orbit coupling, which can change them.", "The remaining notes are on the crystal's structure and ground state.", "The gap in r²SCAN is typically 20 to 30% too narrow, by our tests."], "caution": "Some of these results are doubtful; see the notes after them.", "values": {"gap_slope_with_pressure_meV_per_GPa": -6.4, "gap_slope_with_log_volume_eV": 1.43, "least_direct_gap_slope_with_log_volume_eV": 0.99, "hydrostatic_bulk_modulus_GPa": 225}, "structure": {"cell": {"a": 8.697, "b": 8.702, "c": 8.706, "alpha": 109.49, "beta": 109.45, "gamma": 109.38}, "sites": [["Hf", "1a", 0, 0, 0], ["Hf", "1a", 0.0023, 0.4956, 0.5112], ["Hf", "1a", 0.0322, 0.2481, 0.7207], ["Hf", "1a", 0.2203, 0.46, 0.1815], ["Hf", "1a", 0.243, 0.7064, 0.974], ["Hf", "1a", 0.2642, 0.2224, 0.4714], ["Hf", "1a", 0.2854, 0.9598, 0.7561], ["Hf", "1a", 0.4551, 0.1708, 0.2115], ["Hf", "1a", 0.4977, 0.4266, 0.938], ["Hf", "1a", 0.5023, 0.9247, 0.4422], ["Hf", "1a", 0.5427, 0.7409, 0.7184], ["Hf", "1a", 0.7158, 0.4583, 0.6854], ["Hf", "1a", 0.7402, 0.192, 0.9618], ["Hf", "1a", 0.7535, 0.7219, 0.4807], ["Hf", "1a", 0.7946, 0.9717, 0.2616], ["Hf", "1a", 0.9758, 0.6775, 0.2289], ["O", "1a", 0.0224, 0.9357, 0.2371], ["O", "1a", 0.2387, 0.1627, 0.6969], ["O", "1a", 0.2841, 0.6959, 0.73], ["O", "1a", 0.5255, 0.9452, 0.1945], ["O", "1a", 0.7107, 0.6779, 0.193], ["O", "1a", 0.721, 0.4366, 0.4241], ["O", "1a", 0.7698, 0.4561, 0.9414], ["O", "1a", 0.986, 0.4379, 0.2406], ["N", "1a", 0.0151, 0.2475, 0.4546], ["N", "1a", 0.0264, 0.7547, 0.5018], ["N", "1a", 0.2094, 0.9355, 0.9593], ["N", "1a", 0.2148, 0.7234, 0.2085], ["N", "1a", 0.2606, 0.2531, 0.2426], ["N", "1a", 0.3019, 0.4855, 0.9837], ["N", "1a", 0.4771, 0.4812, 0.7123], ["N", "1a", 0.4802, 0.6604, 0.4343], ["N", "1a", 0.4943, 0.1784, 0.4803], ["N", "1a", 0.5098, 0.9805, 0.6984], ["N", "1a", 0.5283, 0.2309, 0.0206], ["N", "1a", 0.7406, 0.972, 0.0077], ["N", "1a", 0.785, 0.981, 0.5118], ["N", "1a", 0.7986, 0.7427, 0.7401], ["N", "1a", 0.9754, 0.1991, 0.9232], ["N", "1a", 0.9797, 0.4746, 0.7436]], "relaxed_in": "r²SCAN", "starting_structure": "a calculated one from the Materials Project"}, "ground_state": {"method": "r²SCAN", "program": "dft", "energy_above_hull_meV_per_atom": 1, "band_gap_eV": 2.34, "band_gap_with_spin_orbit_eV": 2.33, "magnetic_order": "none"}, "notes_on_the_results": {"notes": ["With 2% less and more volume (steps of 0.02 in ln V), and the shape and atoms relaxed, the pressure changes by +4.69 and −4.30 GPa, which is a bulk modulus of 225 GPa. Each 1% of volume changes a by 0.32%, b by 0.34% and c by 0.33%, and the angles too.", "The r²SCAN gap changes by −29 meV when squeezed and by +28 meV when stretched, so dE/d ln V is 1.43 eV and dE/dP is −6.4 meV per GPa.", "The least direct gap changes by −20 meV when squeezed and by +19 meV when stretched, so its dE/d ln V is 0.99 eV and its dE/dP is −4.4 meV per GPa.", "A slope of under 1 eV in the volume is within the method's error, so even its sign is unsure."]}, "run_times": {"this_property": ["r²SCAN relaxation in a fixed cell, 9 runs (40 atoms, 96 k-points): from 94 s (3 steps) to 7.2 min (5 steps) on 16 vCPUs, summing to 44 min.", "r²SCAN single point with band energies, 3 runs (40 atoms, 3×3×3 k-mesh, bands at 55 k-points): 74 to 85 s each on 16 vCPUs (Intel Xeon), summing to 3.9 min.", "Together these used 13 vCPU-hours."]}}